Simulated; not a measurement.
{"formula": "Sr3Pd2Al2", "space_group": "Pbcm", "property": "relaxed structure and formation energy", "method": {"name": "r²SCAN", "program": "dft", "known_error": "On alloys and other crystals with few anions or none in our tests, it missed measured formation enthalpies by 0.05 eV per atom and volumes by 1.5% on average. Its competing phases and elements may have used any of our builds. Put on one zero, their energies agreed within 0.13 meV per atom in nine of ten, but about one magnetic run in fifty ended in another state."}, "notes": ["A learned potential took the relaxation's first steps, and DFT finished it. No distortion of lower symmetry was looked for, except any that an order of spins or orbitals brings, so the crystal may be unstable against one.", "The hull is built from a list of measured and predicted phases of these elements, in the same method. Most of those were relaxed by a learned potential and then loosely by DFT, which in a few left the potential's cell as it was.", "In our tests the cohesive energies of 22 transition metals missed by 0.4 eV per atom on average, and a compound carries its elements' errors in proportion.", "The states at the Fermi level are averaged over about 0.1 eV.", "A label such as Sr1 counts that element's sites, in the structure's order.", "The formation energy is relative to fcc Sr (ferromagnetic in r²SCAN, unlike the real metal; the moments lower that metal by about 8 meV per Sr atom), fcc Pd (ferromagnetic in r²SCAN, unlike the real metal; the moments lower that metal by about 10 meV per Pd atom) and fcc Al.", "Our list of phases has no other structure of this formula, so none was compared."], "values": {"formation_energy_eV_per_atom": -0.555, "energy_above_hull_meV_per_atom": 31, "cohesive_energy_eV_per_atom": 3.52, "band_gap_eV": 0.0, "states_at_fermi_level_per_eV_per_atom": 0.6, "unenhanced_sommerfeld_coefficient_mJ_per_K2_per_mol_of_atoms": 1.41, "density_g_per_cm3": 4.74, "volume_Å3_per_atom": 26.52, "magnetic_order": "none", "dimensions_of_bonding": 3, "is_polar": false, "nearest_neighbours_Å": {"Pd–Al": 2.62, "Sr–Pd": 3.1, "Sr–Al": 3.15}, "neighbours": {"Sr1": "5 Al at 3.15 to 3.56 Å, 4 Pd (2 at 3.31 and 2 at 3.36 Å) and 6 Sr (2 at 3.81, 2 at 4.01 and 2 at 4.05 Å)", "Sr2": "4 Pd at 3.10 to 3.41 Å, 5 Al at 3.34 to 3.82 Å and 5 Sr at 3.67 to 4.05 Å", "Pd": "3 Al (1 at 2.62, 1 at 2.66 and 1 at 2.68 Å), 1 Pd at 3.04 Å and 6 Sr at 3.10 to 3.41 Å", "Al1": "4 Pd (2 at 2.66 and 2 at 2.68 Å) and 8 Sr at 3.42 to 3.82 Å", "Al2": "2 Pd at 2.62 Å (120° apart) and 7 Sr at 3.15 to 3.54 Å"}, "lowest_mixture_of_other_formulas": [{"formula": "SrPdAl2", "space_group": "Cmcm", "share_of_atoms": 0.419, "formation_energy_eV_per_atom": -0.665, "structure_is_by_analogy": true}, {"formula": "Sr2Pd2Al", "space_group": "C2/c", "share_of_atoms": 0.381, "formation_energy_eV_per_atom": -0.692, "structure_is_by_analogy": true}, {"formula": "Sr6Pd", "space_group": "Pnma", "share_of_atoms": 0.2, "formation_energy_eV_per_atom": -0.217, "structure_is_from": "Alexandria"}], "energy_above_that_mixture_meV_per_atom": 31}, "structure": {"cell": {"a": 6.238, "b": 8.388, "c": 14.19}, "sites": [["Sr", "4d", 0.1454, 0.232, 0.25], ["Sr", "8e", 0.3581, 0.6069, 0.5976], ["Pd", "8e", 0.1263, 0.5273, 0.09], ["Al", "4c", 0.1046, 0.25, 0], ["Al", "4d", 0.3229, 0.5835, 0.25]], "relaxed_in": "r²SCAN", "before_relaxation": {"source": "a calculated one from the Alexandria database", "space_group": "Pbcm", "cell": {"a": 6.256, "b": 8.394, "c": 14.287}, "sites": [["Sr", "4d", 0.1435, 0.2337, 0.25], ["Sr", "8e", 0.3599, 0.6069, 0.5984], ["Pd", "8e", 0.1267, 0.5278, 0.0905], ["Al", "4c", 0.1049, 0.25, 0], ["Al", "4d", 0.3252, 0.5857, 0.25]]}}, "notes_on_the_results": {"notes": ["The Sr₂Pd₂Al in the mixture lies 5 meV per atom below a measured form, which is in space group Fdd2 (COD 1561386).", "No moments survive from a start with parallel spins."]}, "run_times": {"relaxation_and_ground_state": ["The learned potential PET-MAD, first guess at the structure, which DFT may not use (28 atoms): 19 s on 4 vCPUs (AMD EPYC).", "r²SCAN single point, 4 runs (28 atoms): from 21 s (48 k-points, light settings) to 59 s (18 k-points, spin-polarised) on 16 vCPUs (Intel Xeon), summing to 2.4 min.", "r²SCAN relaxation (28 atoms, 60 k-points, 5 steps): 44 s on 16 vCPUs (Intel Xeon).", "r²SCAN single point with band energies (28 atoms, 105 k-points, bands at 84 k-points): 54 s on 16 vCPUs (Intel Xeon).", "Together these used 65 vCPU-minutes."]}}